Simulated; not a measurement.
{"series": "exchange with a surface group, as the strain changes (reaction: Si₃H₈(g) + H* → SiH₃* + Si₂H₆(g); crystal: Si; face: (001)-2×1; cover of the other sites: H; at a surface Si atom)", "what_changes": "the strain", "about": "These values are gathered from the members' own records, and the series may have further members that aren't given here. A pair of members is compared in the methods that have both. The methods disagree on it if two put it in opposite orders, each by more than any stated margin, and it's otherwise too close to tell if one is within that margin. Signs are counted likewise. A percentage is null where the mean size is within the margin. Agreement between methods doesn't show that they're right.", "quantities": [{"quantity": "the barrier from the lowest earlier minimum on the surface to the saddle, in eV", "methods_and_checks": ["Plane-wave PAW DFT on slabs in the DFT code, with no zero-point terms. A learned potential proposed the structures, r²SCAN+rVV10 converged them, and any other method is a single point on those. This sort of step hasn't been checked against measurements. Where 17 of our saddles' energies from the gas were set against experiments, mostly for small molecules on silicon and metals, r²SCAN+rVV10 was off by 0.38 eV on average (70% of their mean size), and too low in 16. On the same structures the error was 0.30 eV (55%) in rev-vdW-DF2, 0.28 eV (51%) in RPBE. RPBE has no dispersion term, so can put a state that dispersion binds, as it does a large adsorbed molecule, far too high. The methods' agreement is therefore also counted without it. A value “on a cluster” is a hybrid's on the slab, corrected to the named method on a cluster that is cut from it, and so isn't independent of that hybrid's."], "members": [{"member": "strained by −3.0% in its plane", "note": "Its own record lists a doubt.", "r²SCAN+rVV10": 1.92, "CCSD(T) on a cluster": 2.09, "HSE06-D3(BJ)": 1.99, "rev-vdW-DF2": 1.77, "RPBE": 1.4, "ωB97M-V": 2.02}, {"member": "strained by −1.5% in its plane", "note": "Its own record lists a doubt.", "r²SCAN+rVV10": 1.95, "CCSD(T) on a cluster": 2.14, "HSE06-D3(BJ)": 1.99, "rev-vdW-DF2": 1.78, "RPBE": 1.42, "ωB97M-V": 2.04}, {"member": "none", "r²SCAN+rVV10": 1.87, "CCSD(T) on a cluster": 2.02, "HSE06-D3(BJ)": 1.84, "rev-vdW-DF2": 1.75, "RPBE": 1.57, "ωB97M-V": 1.9}, {"member": "strained by +1.5% in its plane", "r²SCAN+rVV10": 1.97, "CCSD(T) on a cluster": 2.12, "HSE06-D3(BJ)": 2.0, "rev-vdW-DF2": 1.8, "RPBE": 1.66, "ωB97M-V": 2.06}, {"member": "strained by +3.0% in its plane", "r²SCAN+rVV10": 1.88, "CCSD(T) on a cluster": 2.02, "HSE06-D3(BJ)": 1.85, "rev-vdW-DF2": 1.76, "RPBE": 1.6, "ωB97M-V": 1.91}], "agreement": {"margin": 0.03, "all methods but CCSD(T) on a cluster and RPBE": {"on_each_member's_sign": {"agree": 5, "disagree": 0}, "on_each_pair's_order": {"agree": 2, "disagree": 0, "too_close_to_tell": 8}}, "all methods": {"on_each_member's_sign": {"agree": 5, "disagree": 0}, "on_each_pair's_order": {"agree": 2, "disagree": 4, "too_close_to_tell": 4}}, "HSE06-D3(BJ) against r²SCAN+rVV10": {"on_each_member's_sign": {"agree": 5, "disagree": 0}, "on_each_pair's_order": {"agree": 6, "disagree": 0, "too_close_to_tell": 4}, "mean_difference": 0.016, "mean_absolute_difference_as_percent_of_the_mean_size": 2.1, "mean_absolute_difference_in_changes_between_members_as_percent_of_their_mean_size": 100.0}, "rev-vdW-DF2 against r²SCAN+rVV10": {"on_each_member's_sign": {"agree": 5, "disagree": 0}, "on_each_pair's_order": {"agree": 2, "disagree": 0, "too_close_to_tell": 8}, "mean_difference": -0.146, "mean_absolute_difference_as_percent_of_the_mean_size": 7.6, "mean_absolute_difference_in_changes_between_members_as_percent_of_their_mean_size": 55.6}, "ωB97M-V against r²SCAN+rVV10": {"on_each_member's_sign": {"agree": 5, "disagree": 0}, "on_each_pair's_order": {"agree": 7, "disagree": 0, "too_close_to_tell": 3}, "mean_difference": 0.068, "mean_absolute_difference_as_percent_of_the_mean_size": 3.5, "mean_absolute_difference_in_changes_between_members_as_percent_of_their_mean_size": 74.1}, "CCSD(T) on a cluster against r²SCAN+rVV10": {"on_each_member's_sign": {"agree": 5, "disagree": 0}, "on_each_pair's_order": {"agree": 6, "disagree": 0, "too_close_to_tell": 4}, "mean_difference": 0.16, "mean_absolute_difference_as_percent_of_the_mean_size": 8.3, "mean_absolute_difference_in_changes_between_members_as_percent_of_their_mean_size": 44.4}, "RPBE against r²SCAN+rVV10": {"on_each_member's_sign": {"agree": 5, "disagree": 0}, "on_each_pair's_order": {"agree": 3, "disagree": 4, "too_close_to_tell": 3}, "mean_difference": -0.388, "mean_absolute_difference_as_percent_of_the_mean_size": 20.2, "mean_absolute_difference_in_changes_between_members_as_percent_of_their_mean_size": 266.7}}}, {"quantity": "the largest rise on the whole way from the reactants to the products, any desorption included, in eV", "methods_and_checks": ["Plane-wave PAW DFT on slabs in the DFT code, with no zero-point terms. A learned potential proposed the structures, r²SCAN+rVV10 converged them, and any other method is a single point on those. This sort of step hasn't been checked against measurements. Where 17 of our saddles' energies from the gas were set against experiments, mostly for small molecules on silicon and metals, r²SCAN+rVV10 was off by 0.38 eV on average (70% of their mean size), and too low in 16. On the same structures the error was 0.30 eV (55%) in rev-vdW-DF2, 0.28 eV (51%) in RPBE. RPBE has no dispersion term, so can put a state that dispersion binds, as it does a large adsorbed molecule, far too high. The methods' agreement is therefore also counted without it. A value “on a cluster” is a hybrid's on the slab, corrected to the named method on a cluster that is cut from it, and so isn't independent of that hybrid's."], "members": [{"member": "strained by −3.0% in its plane", "note": "Its own record lists a doubt.", "r²SCAN+rVV10": 1.92, "CCSD(T) on a cluster": 2.09, "HSE06-D3(BJ)": 1.99, "rev-vdW-DF2": 1.77, "RPBE": 1.88, "ωB97M-V": 2.02}, {"member": "strained by −1.5% in its plane", "note": "Its own record lists a doubt.", "r²SCAN+rVV10": 1.95, "CCSD(T) on a cluster": 2.14, "HSE06-D3(BJ)": 1.99, "rev-vdW-DF2": 1.78, "RPBE": 1.89, "ωB97M-V": 2.04}, {"member": "none", "r²SCAN+rVV10": 1.87, "CCSD(T) on a cluster": 2.02, "HSE06-D3(BJ)": 1.84, "rev-vdW-DF2": 1.75, "RPBE": 2.01, "ωB97M-V": 1.9}, {"member": "strained by +1.5% in its plane", "r²SCAN+rVV10": 1.97, "CCSD(T) on a cluster": 2.12, "HSE06-D3(BJ)": 2.0, "rev-vdW-DF2": 1.8, "RPBE": 2.08, "ωB97M-V": 2.06}, {"member": "strained by +3.0% in its plane", "r²SCAN+rVV10": 1.88, "CCSD(T) on a cluster": 2.02, "HSE06-D3(BJ)": 1.85, "rev-vdW-DF2": 1.76, "RPBE": 2.01, "ωB97M-V": 1.91}], "agreement": {"margin": 0.03, "all methods but CCSD(T) on a cluster and RPBE": {"on_each_member's_sign": {"agree": 5, "disagree": 0}, "on_each_pair's_order": {"agree": 2, "disagree": 0, "too_close_to_tell": 8}}, "all methods": {"on_each_member's_sign": {"agree": 5, "disagree": 0}, "on_each_pair's_order": {"agree": 2, "disagree": 4, "too_close_to_tell": 4}}, "HSE06-D3(BJ) against r²SCAN+rVV10": {"on_each_member's_sign": {"agree": 5, "disagree": 0}, "on_each_pair's_order": {"agree": 6, "disagree": 0, "too_close_to_tell": 4}, "mean_difference": 0.016, "mean_absolute_difference_as_percent_of_the_mean_size": 2.1, "mean_absolute_difference_in_changes_between_members_as_percent_of_their_mean_size": 100.0}, "rev-vdW-DF2 against r²SCAN+rVV10": {"on_each_member's_sign": {"agree": 5, "disagree": 0}, "on_each_pair's_order": {"agree": 2, "disagree": 0, "too_close_to_tell": 8}, "mean_difference": -0.146, "mean_absolute_difference_as_percent_of_the_mean_size": 7.6, "mean_absolute_difference_in_changes_between_members_as_percent_of_their_mean_size": 55.6}, "ωB97M-V against r²SCAN+rVV10": {"on_each_member's_sign": {"agree": 5, "disagree": 0}, "on_each_pair's_order": {"agree": 7, "disagree": 0, "too_close_to_tell": 3}, "mean_difference": 0.068, "mean_absolute_difference_as_percent_of_the_mean_size": 3.5, "mean_absolute_difference_in_changes_between_members_as_percent_of_their_mean_size": 74.1}, "CCSD(T) on a cluster against r²SCAN+rVV10": {"on_each_member's_sign": {"agree": 5, "disagree": 0}, "on_each_pair's_order": {"agree": 6, "disagree": 0, "too_close_to_tell": 4}, "mean_difference": 0.16, "mean_absolute_difference_as_percent_of_the_mean_size": 8.3, "mean_absolute_difference_in_changes_between_members_as_percent_of_their_mean_size": 44.4}, "RPBE against r²SCAN+rVV10": {"on_each_member's_sign": {"agree": 5, "disagree": 0}, "on_each_pair's_order": {"agree": 3, "disagree": 4, "too_close_to_tell": 3}, "mean_difference": 0.056, "mean_absolute_difference_as_percent_of_the_mean_size": 5.0, "mean_absolute_difference_in_changes_between_members_as_percent_of_their_mean_size": 211.1}}}, {"quantity": "the saddle's energy from the gas, in eV", "methods_and_checks": ["Plane-wave PAW DFT on slabs in the DFT code, with no zero-point terms. A learned potential proposed the structures, r²SCAN+rVV10 converged them, and any other method is a single point on those. This sort of step hasn't been checked against measurements. Where 17 of our saddles' energies from the gas were set against experiments, mostly for small molecules on silicon and metals, r²SCAN+rVV10 was off by 0.38 eV on average (70% of their mean size), and too low in 16. On the same structures the error was 0.30 eV (55%) in rev-vdW-DF2, 0.28 eV (51%) in RPBE. RPBE has no dispersion term, so can put a state that dispersion binds, as it does a large adsorbed molecule, far too high. The methods' agreement is therefore also counted without it. A value “on a cluster” is a hybrid's on the slab, corrected to the named method on a cluster that is cut from it, and so isn't independent of that hybrid's."], "members": [{"member": "strained by −3.0% in its plane", "note": "Its own record lists a doubt.", "r²SCAN+rVV10": 1.54, "CCSD(T) on a cluster": 1.56, "HSE06-D3(BJ)": 1.37, "rev-vdW-DF2": 1.37, "RPBE": 1.88, "ωB97M-V": 1.46}, {"member": "strained by −1.5% in its plane", "note": "Its own record lists a doubt.", "r²SCAN+rVV10": 1.54, "CCSD(T) on a cluster": 1.56, "HSE06-D3(BJ)": 1.35, "rev-vdW-DF2": 1.35, "RPBE": 1.89, "ωB97M-V": 1.45}, {"member": "none", "r²SCAN+rVV10": 1.44, "CCSD(T) on a cluster": 1.43, "HSE06-D3(BJ)": 1.18, "rev-vdW-DF2": 1.3, "RPBE": 2.01, "ωB97M-V": 1.29}, {"member": "strained by +1.5% in its plane", "r²SCAN+rVV10": 1.53, "CCSD(T) on a cluster": 1.52, "HSE06-D3(BJ)": 1.33, "rev-vdW-DF2": 1.34, "RPBE": 2.08, "ωB97M-V": 1.44}, {"member": "strained by +3.0% in its plane", "r²SCAN+rVV10": 1.43, "CCSD(T) on a cluster": 1.42, "HSE06-D3(BJ)": 1.17, "rev-vdW-DF2": 1.29, "RPBE": 2.01, "ωB97M-V": 1.27}], "agreement": {"margin": 0.03, "all methods but CCSD(T) on a cluster and RPBE": {"on_each_member's_sign": {"agree": 5, "disagree": 0}, "on_each_pair's_order": {"agree": 6, "disagree": 0, "too_close_to_tell": 4}}, "all methods": {"on_each_member's_sign": {"agree": 5, "disagree": 0}, "on_each_pair's_order": {"agree": 2, "disagree": 6, "too_close_to_tell": 2}}, "HSE06-D3(BJ) against r²SCAN+rVV10": {"on_each_member's_sign": {"agree": 5, "disagree": 0}, "on_each_pair's_order": {"agree": 6, "disagree": 0, "too_close_to_tell": 4}, "mean_difference": -0.216, "mean_absolute_difference_as_percent_of_the_mean_size": 14.4, "mean_absolute_difference_in_changes_between_members_as_percent_of_their_mean_size": 78.1}, "rev-vdW-DF2 against r²SCAN+rVV10": {"on_each_member's_sign": {"agree": 5, "disagree": 0}, "on_each_pair's_order": {"agree": 6, "disagree": 0, "too_close_to_tell": 4}, "mean_difference": -0.166, "mean_absolute_difference_as_percent_of_the_mean_size": 11.1, "mean_absolute_difference_in_changes_between_members_as_percent_of_their_mean_size": 46.9}, "ωB97M-V against r²SCAN+rVV10": {"on_each_member's_sign": {"agree": 5, "disagree": 0}, "on_each_pair's_order": {"agree": 6, "disagree": 0, "too_close_to_tell": 4}, "mean_difference": -0.114, "mean_absolute_difference_as_percent_of_the_mean_size": 7.6, "mean_absolute_difference_in_changes_between_members_as_percent_of_their_mean_size": 68.7}, "CCSD(T) on a cluster against r²SCAN+rVV10": {"on_each_member's_sign": {"agree": 5, "disagree": 0}, "on_each_pair's_order": {"agree": 6, "disagree": 0, "too_close_to_tell": 4}, "mean_difference": 0.002, "mean_absolute_difference_as_percent_of_the_mean_size": 0.9, "mean_absolute_difference_in_changes_between_members_as_percent_of_their_mean_size": 28.1}, "RPBE against r²SCAN+rVV10": {"on_each_member's_sign": {"agree": 5, "disagree": 0}, "on_each_pair's_order": {"agree": 2, "disagree": 4, "too_close_to_tell": 4}, "mean_difference": 0.478, "mean_absolute_difference_as_percent_of_the_mean_size": 32.0, "mean_absolute_difference_in_changes_between_members_as_percent_of_their_mean_size": 218.7}}}, {"quantity": "the adsorption energy, in eV", "methods_and_checks": ["Plane-wave PAW DFT on slabs in the DFT code, with no zero-point terms. A learned potential proposed the structures, r²SCAN+rVV10 converged them, and any other method is a single point on those. This sort of step hasn't been checked against measurements. Where 17 of our saddles' energies from the gas were set against experiments, mostly for small molecules on silicon and metals, r²SCAN+rVV10 was off by 0.38 eV on average (70% of their mean size), and too low in 16. On the same structures the error was 0.30 eV (55%) in rev-vdW-DF2, 0.28 eV (51%) in RPBE. RPBE has no dispersion term, so can put a state that dispersion binds, as it does a large adsorbed molecule, far too high. The methods' agreement is therefore also counted without it. A value “on a cluster” is a hybrid's on the slab, corrected to the named method on a cluster that is cut from it, and so isn't independent of that hybrid's."], "members": [{"member": "strained by −3.0% in its plane", "note": "Its own record lists a doubt.", "r²SCAN+rVV10": -0.38, "CCSD(T) on a cluster": -0.53, "HSE06-D3(BJ)": -0.62, "rev-vdW-DF2": -0.4, "RPBE": 0.48, "ωB97M-V": -0.56}, {"member": "strained by −1.5% in its plane", "note": "Its own record lists a doubt.", "r²SCAN+rVV10": -0.41, "CCSD(T) on a cluster": -0.58, "HSE06-D3(BJ)": -0.65, "rev-vdW-DF2": -0.43, "RPBE": 0.47, "ωB97M-V": -0.59}, {"member": "none", "r²SCAN+rVV10": -0.43, "CCSD(T) on a cluster": -0.58, "HSE06-D3(BJ)": -0.66, "rev-vdW-DF2": -0.45, "RPBE": 0.44, "ωB97M-V": -0.61}, {"member": "strained by +1.5% in its plane", "r²SCAN+rVV10": -0.44, "CCSD(T) on a cluster": -0.6, "HSE06-D3(BJ)": -0.67, "rev-vdW-DF2": -0.47, "RPBE": 0.42, "ωB97M-V": -0.63}, {"member": "strained by +3.0% in its plane", "r²SCAN+rVV10": -0.45, "CCSD(T) on a cluster": -0.61, "HSE06-D3(BJ)": -0.68, "rev-vdW-DF2": -0.48, "RPBE": 0.41, "ωB97M-V": -0.64}], "agreement": {"margin": 0.03, "all methods but CCSD(T) on a cluster and RPBE": {"on_each_member's_sign": {"agree": 5, "disagree": 0}, "on_each_pair's_order": {"agree": 3, "disagree": 0, "too_close_to_tell": 7}}, "all methods": {"on_each_member's_sign": {"agree": 0, "disagree": 5}, "on_each_pair's_order": {"agree": 3, "disagree": 0, "too_close_to_tell": 7}}, "HSE06-D3(BJ) against r²SCAN+rVV10": {"on_each_member's_sign": {"agree": 5, "disagree": 0}, "on_each_pair's_order": {"agree": 3, "disagree": 0, "too_close_to_tell": 7}, "mean_difference": -0.234, "mean_absolute_difference_as_percent_of_the_mean_size": 55.5, "mean_absolute_difference_in_changes_between_members_as_percent_of_their_mean_size": 17.6}, "rev-vdW-DF2 against r²SCAN+rVV10": {"on_each_member's_sign": {"agree": 5, "disagree": 0}, "on_each_pair's_order": {"agree": 4, "disagree": 0, "too_close_to_tell": 6}, "mean_difference": -0.024, "mean_absolute_difference_as_percent_of_the_mean_size": 5.7, "mean_absolute_difference_in_changes_between_members_as_percent_of_their_mean_size": 17.6}, "ωB97M-V against r²SCAN+rVV10": {"on_each_member's_sign": {"agree": 5, "disagree": 0}, "on_each_pair's_order": {"agree": 4, "disagree": 0, "too_close_to_tell": 6}, "mean_difference": -0.184, "mean_absolute_difference_as_percent_of_the_mean_size": 43.6, "mean_absolute_difference_in_changes_between_members_as_percent_of_their_mean_size": 17.6}, "CCSD(T) on a cluster against r²SCAN+rVV10": {"on_each_member's_sign": {"agree": 5, "disagree": 0}, "on_each_pair's_order": {"agree": 3, "disagree": 0, "too_close_to_tell": 7}, "mean_difference": -0.158, "mean_absolute_difference_as_percent_of_the_mean_size": 37.4, "mean_absolute_difference_in_changes_between_members_as_percent_of_their_mean_size": 29.4}, "RPBE against r²SCAN+rVV10": {"on_each_member's_sign": {"agree": 0, "disagree": 5}, "on_each_pair's_order": {"agree": 4, "disagree": 0, "too_close_to_tell": 6}, "mean_difference": 0.866, "mean_absolute_difference_as_percent_of_the_mean_size": 205.2, "mean_absolute_difference_in_changes_between_members_as_percent_of_their_mean_size": 29.4}}}, {"quantity": "the reaction energy, in eV", "methods_and_checks": ["Plane-wave PAW DFT on slabs in the DFT code, with no zero-point terms. A learned potential proposed the structures, r²SCAN+rVV10 converged them, and any other method is a single point on those. This sort of step hasn't been checked against measurements. Where 17 of our saddles' energies from the gas were set against experiments, mostly for small molecules on silicon and metals, r²SCAN+rVV10 was off by 0.38 eV on average (70% of their mean size), and too low in 16. On the same structures the error was 0.30 eV (55%) in rev-vdW-DF2, 0.28 eV (51%) in RPBE. RPBE has no dispersion term, so can put a state that dispersion binds, as it does a large adsorbed molecule, far too high. The methods' agreement is therefore also counted without it. A value “on a cluster” is a hybrid's on the slab, corrected to the named method on a cluster that is cut from it, and so isn't independent of that hybrid's."], "members": [{"member": "strained by −3.0% in its plane", "note": "Its own record lists a doubt.", "r²SCAN+rVV10": -0.22, "CCSD(T) on a cluster": -0.28, "HSE06-D3(BJ)": -0.33, "rev-vdW-DF2": -0.25, "RPBE": -0.05, "ωB97M-V": -0.27}, {"member": "strained by −1.5% in its plane", "note": "Its own record lists a doubt.", "r²SCAN+rVV10": -0.23, "CCSD(T) on a cluster": -0.28, "HSE06-D3(BJ)": -0.33, "rev-vdW-DF2": -0.26, "RPBE": -0.06, "ωB97M-V": -0.27}, {"member": "none", "r²SCAN+rVV10": -0.23, "CCSD(T) on a cluster": -0.27, "HSE06-D3(BJ)": -0.32, "rev-vdW-DF2": -0.26, "RPBE": -0.07, "ωB97M-V": -0.27}, {"member": "strained by +1.5% in its plane", "r²SCAN+rVV10": -0.23, "CCSD(T) on a cluster": -0.28, "HSE06-D3(BJ)": -0.32, "rev-vdW-DF2": -0.26, "RPBE": -0.07, "ωB97M-V": -0.27}, {"member": "strained by +3.0% in its plane", "r²SCAN+rVV10": -0.23, "CCSD(T) on a cluster": -0.27, "HSE06-D3(BJ)": -0.32, "rev-vdW-DF2": -0.26, "RPBE": -0.08, "ωB97M-V": -0.27}], "agreement": {"margin": 0.03, "all methods but CCSD(T) on a cluster and RPBE": {"on_each_member's_sign": {"agree": 5, "disagree": 0}, "on_each_pair's_order": {"agree": 0, "disagree": 0, "too_close_to_tell": 10}}, "all methods": {"on_each_member's_sign": {"agree": 5, "disagree": 0}, "on_each_pair's_order": {"agree": 0, "disagree": 0, "too_close_to_tell": 10}}, "HSE06-D3(BJ) against r²SCAN+rVV10": {"on_each_member's_sign": {"agree": 5, "disagree": 0}, "on_each_pair's_order": {"agree": 0, "disagree": 0, "too_close_to_tell": 10}, "mean_difference": -0.096, "mean_absolute_difference_as_percent_of_the_mean_size": 42.1, "mean_absolute_difference_in_changes_between_members_as_percent_of_their_mean_size": null}, "rev-vdW-DF2 against r²SCAN+rVV10": {"on_each_member's_sign": {"agree": 5, "disagree": 0}, "on_each_pair's_order": {"agree": 0, "disagree": 0, "too_close_to_tell": 10}, "mean_difference": -0.03, "mean_absolute_difference_as_percent_of_the_mean_size": 13.2, "mean_absolute_difference_in_changes_between_members_as_percent_of_their_mean_size": null}, "ωB97M-V against r²SCAN+rVV10": {"on_each_member's_sign": {"agree": 5, "disagree": 0}, "on_each_pair's_order": {"agree": 0, "disagree": 0, "too_close_to_tell": 10}, "mean_difference": -0.042, "mean_absolute_difference_as_percent_of_the_mean_size": 18.4, "mean_absolute_difference_in_changes_between_members_as_percent_of_their_mean_size": null}, "CCSD(T) on a cluster against r²SCAN+rVV10": {"on_each_member's_sign": {"agree": 5, "disagree": 0}, "on_each_pair's_order": {"agree": 0, "disagree": 0, "too_close_to_tell": 10}, "mean_difference": -0.048, "mean_absolute_difference_as_percent_of_the_mean_size": 21.1, "mean_absolute_difference_in_changes_between_members_as_percent_of_their_mean_size": null}, "RPBE against r²SCAN+rVV10": {"on_each_member's_sign": {"agree": 5, "disagree": 0}, "on_each_pair's_order": {"agree": 0, "disagree": 0, "too_close_to_tell": 10}, "mean_difference": 0.162, "mean_absolute_difference_as_percent_of_the_mean_size": 71.1, "mean_absolute_difference_in_changes_between_members_as_percent_of_their_mean_size": null}}}]}